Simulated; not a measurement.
{"formula": "CeIn3Cl6", "space_group": "P2_1/c", "property": "Bader charges", "method": {"name": "r²SCAN+U (U = 1 eV on Ce), with Bader's analysis of the density", "program": "our DFT code", "known_error": "In our tests on over 100 crystals, our DFT code's and VASP's mean charges of an element differed by 0.01 e in the median, and by about 0.3 e at most, in perchlorates, where our DFT code's match a calculation with all the electrons."}, "notes": ["A Bader charge is not an oxidation state: in a salt it's usually smaller, and in an alloy it also counts how the atoms share the space.", "Our own script averages the atoms' charges, and gives any maximum of the density on a bond between two like atoms of a non-metal or metalloid to those atoms.", "The remaining notes are on the crystal's structure and ground state.", "In our tests on UO₂, CeO₂ and CeF₃, the gap in r²SCAN+U was about 1 to 3 eV too narrow (against the measured gaps in Chen and Kaltsoyannis, J. Phys. Chem. C 126, 11426, 2022; Lukens et al., Chemical Science, 2023; and Itoh et al., Journal of Luminescence, 2009).", "r²SCAN+U can choose the wrong magnetic order, or give one to a crystal that really has none."], "caution": "The crystal's structure or ground state is in some doubt; see the notes after the results.", "values": {"mean_charges_e": {"Ce": 2.09, "In": 0.81, "Cl": -0.75}, "mean_basin_volumes_Å3": {"Ce": 20.1, "In": 32.0, "Cl": 34.5}}, "structure": {"cell": {"a": 7.308, "b": 8.44, "c": 12.306, "beta": 120.59}, "sites": [["Ce", "2a", 0, 0, 0], ["In", "2d", 0.5, 0, 0.5], ["In", "4e", 0.2984, 0.0733, 0.765], ["Cl", "4e", 0.0808, 0.0709, 0.2407], ["Cl", "4e", 0.2382, 0.726, 0.0837], ["Cl", "4e", 0.3641, 0.1554, 0.0388]], "relaxed_in": "r²SCAN+U (U = 1 eV on Ce)", "starting_structure": "a calculated one from the Alexandria database"}, "ground_state": {"method": "r²SCAN+U", "program": "our DFT code", "energy_above_hull_meV_per_atom": 41, "magnetic_order": "ferromagnetic", "kind_of_order_is_decided_in_this_method": false}, "notes_on_the_results": {"notes": ["The remaining notes are on the crystal's structure and ground state.", "The magnetic order is undecided, since the lowest states are too close to rank with confidence. The spins lie 7.3 Å or more apart and hardly couple, so they would be paramagnetic at all but the lowest temperatures."]}, "run_times": {"this_property": ["Our DFT code, r²SCAN+U single point with Bader charges (20 atoms, 60 k-points, spin-polarised): 98 s on 16 vCPUs (Intel Xeon)."]}}